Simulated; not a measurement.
{"formula": "KAcTeSe", "space_group": "R3m", "property": "relaxed structure and formation energy", "method": {"name": "r²SCAN+rVV10", "program": "dft", "known_error": "On compounds with a large volume per atom in our tests, it missed measured formation enthalpies by 0.06 eV per atom and volumes by 1.7% on average."}, "notes": ["A learned potential took the relaxation's first steps, and DFT finished it. No distortion of lower symmetry was looked for, except any that an order of spins or orbitals brings, so the crystal may be unstable against one.", "The values with spin–orbit coupling rest on a further run, with no atom moved. All the others leave it out.", "The hull is built from a list of measured and predicted phases of these elements, in the same method. Most of those were relaxed by a learned potential and then loosely by DFT, which in a few left the potential's cell as it was.", "The formation energy is relative to bcc K, fcc Ac, trigonal Te and trigonal Se.", "Our list of phases has no other structure of this formula, so none was compared.", "Actinium has no stable isotope, so this crystal is radioactive.", "The gap in r²SCAN+rVV10 is typically 20 to 30% too narrow, by our tests.", "With spin–orbit coupling a gap in r²SCAN+rVV10 is usually too narrow, so it needn't be nearer the real one than the gap without."], "structure": {"cell": {"a": 4.679, "c": 23.554}, "sites": [["K", "3a", 0, 0, 0], ["Ac", "3a", 0, 0, 0.4904], ["Te", "3a", 0, 0, 0.2393], ["Se", "3a", 0, 0, 0.7561]], "relaxed_in": "r²SCAN+rVV10", "before_relaxation": {"source": "a calculated one from the Alexandria database", "space_group": "R3m", "cell": {"a": 4.708, "c": 24.055}, "sites": [["K", "3a", 0, 0, 0], ["Ac", "3a", 0, 0, 0.4911], ["Te", "3a", 0, 0, 0.2384], ["Se", "3a", 0, 0, 0.7585]]}}, "values": {"formation_energy_eV_per_atom": -1.918, "energy_above_hull_meV_per_atom": 10, "cohesive_energy_eV_per_atom": 4.41, "band_gap_eV": 2.3, "gap_is_direct": false, "least_direct_gap_eV": 2.67, "density_g_per_cm3": 5.27, "volume_Å3_per_atom": 37.21, "magnetic_order": "none", "formation_energy_with_spin_orbit_eV_per_atom": -1.913, "band_gap_with_spin_orbit_eV": 2.06, "least_direct_gap_with_spin_orbit_eV": 2.49, "dimensions_of_bonding": 3, "is_polar": true, "nearest_neighbours_Å": {"Ac–Se": 3.14, "Ac–Te": 3.32, "K–Se": 3.43}, "neighbours": {"K": "3 Se at 3.43 Å and 3 Te at 3.49 Å [KSe₃Te₃ octahedron, angles 84 to 95°]", "Ac": "3 Se at 3.14 Å and 3 Te at 3.32 Å [AcSe₃Te₃ octahedron, angles 87 to 96°]", "Te": "3 Ac at 3.32 Å and 3 K at 3.49 Å", "Se": "3 Ac at 3.14 Å and 3 K at 3.43 Å"}, "lowest_mixture_of_other_formulas": [{"formula": "KAcSe2", "space_group": "R-3m", "share_of_atoms": 0.5, "formation_energy_eV_per_atom": -2.096, "structure_is_by_analogy": true}, {"formula": "KAcTe2", "space_group": "R-3m", "share_of_atoms": 0.5, "formation_energy_eV_per_atom": -1.76, "structure_is_by_analogy": true}], "energy_above_that_mixture_meV_per_atom": 10}, "notes_on_the_results": {"notes": ["Through its 3 Te and 3 Se, Ac shares edges with 6 Ac. That count leaves out K.", "No moments survive from a start with parallel spins.", "The band gap is indirect, from Γ to the zone-boundary point k = (0, 0.5, 1). The least direct gap lies at the zone-boundary point k = (0, 0.5, 1). Here k is in the reciprocal axes of the conventional cell."]}, "run_times": {"relaxation_and_ground_state": ["The learned potential PET-MAD, first guess at the structure, which DFT may not use (4 atoms): 16 s on 4 vCPUs (AMD EPYC).", "r²SCAN+rVV10 single point, 2 runs (4 atoms): 12 s (49 k-points) and 26 s (64 k-points, spin-polarised) on 4 vCPUs (AMD EPYC).", "r²SCAN+rVV10 relaxation, 2 runs (4 atoms): 52 s (256 k-points, 2 steps) and 65 s (64 k-points, 6 steps) on 4 vCPUs.", "r²SCAN+rVV10 single point with band energies, 2 runs (4 atoms, 64 k-points): 15 s (bands at 48 k-points) and 25 s (bands at 13 k-points) on 4 vCPUs.", "r²SCAN+rVV10+SOC single point with band energies (4 atoms, 49 k-points, bands at 9 k-points): 51 s on 4 vCPUs (Intel Xeon).", "r²SCAN+rVV10+SOC single point with band energies (4 atoms, 49 k-points, with a search for the band edges over many further k-points): 58 s on 16 vCPUs (Intel Xeon).", "Together these used 33 vCPU-minutes."]}}